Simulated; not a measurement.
{"title": "HF breaking the last Si–Si back bond of (*Si)SiHF₂, with H₂O as the proton's relay, on Si(111), with one H on each top Si atom", "sort": "cleavage of the last back bond", "process": "chemical etching, by neutral molecules or atoms in a vacuum, with no ions, light or solvent", "equation": "(*Si)SiHF₂ + HF(g) + H₂O(g) → *SiH + H₂O(g) + SiHF₃(g)", "notation": "A star marks an atom that is bound to the rest of the solid, a dot a dangling bond, and (g) one molecule or atom in the gas.", "surface": "Si(111), with one H on each top Si atom. In place of one H, a further Si atom with H, F and F was bound to the surface.", "molecules": ["HF, hydrogen fluoride", "H₂O, water"], "series": [{"series": "A molecule breaks one of a surface atom's bonds (the etchant: HF; the surface: Si(111), with one H on each top Si atom; the site: 1; the bond: to *Si (a back bond); the atom's end groups: HF₂; the atom's bonds to the solid: 1; the added atom: Si)", "what_changes": "the proton's relay", "here": "H₂O"}, {"series": "A molecule breaks one of a surface atom's bonds (the etchant: HF; the proton's relay: H₂O; the surface: Si(111), with one H on each top Si atom; the site: 1; the bond: to *Si (a back bond); the atom's bonds to the solid: 1; the added atom: Si)", "what_changes": "the atom's end groups", "here": "HF₂"}], "method": {"slab": "The slab was cut from the bulk crystal, with 3 bilayers and an H-capped back. The lowest bilayer and its H are held. For this record DFT relaxed all but the 27 held atoms of the slab's 75 (Si₅₅H₁₈F₂), in a periodic cell of 11.53 by 11.53 Å at 120° (1.15 nm²) that is 27.5 Å high.", "dft": "Plane-wave PAW DFT, with a cutoff of 570 eV (around which the plane waves fade out), a 2×2 mesh of k-points shifted from Γ by 0.5 and 0.5 of a step, Gaussian smearing of 0.01 eV and a dipole correction. Each gas is one molecule in a box, at the same cutoff. Structures were converged on r²SCAN+rVV10's own forces, to 0.03 eV/Å unless a doubt says otherwise, by our optimiser, in which a learned potential only chooses the next point. Each energy is then a single point with a search for lower electronic states, magnetic ones included. The values in HSE06-D3(BJ), rev-vdW-DF2, RPBE and ωB97M-V are such single points on r²SCAN+rVV10's structures, and not those methods' own minima or saddles. RPBE has no dispersion term, so can put a state that dispersion binds, as it does a large adsorbed molecule, far too high.", "search": "Paths were searched with the potential PET-MAD (PET-MAD-S 1.6, learned from r²SCAN without spin), with D3(BJ) added. From 1 choice of reacting atoms it relaxed 300 poses with the bonds half made, tried to climb from 19 of them to saddles, and drove the bonds from 30 other starts, and found 40 paths, repeats included. 9 of the lowest paths were then tried in DFT. The record gives one that runs downhill from the gas if there is one, and otherwise the lowest, preferring those without side reactions. Each saddle has a negative curvature in DFT, and was followed down on both sides. A lower path, or another reaction altogether, may exist. Any barrier between the gas and the path's start wasn't searched for in DFT. Beside those counts, a second search from 31 new starts, with another learned potential, offered DFT two further paths. The lowest product was also sought by a second search, from new starts.", "clusters": "A value “on a cluster” is the slab's in ωB97M-V, plus the named method's less ωB97M-V's on H13F3OSi5, which is cut from each structure around the reacting atoms, with H on its 9 cut bonds. A gas is its own cluster. Those runs are the DFT code's, all-electron and scalar-relativistic, with the functionals in x2c-TZVPPall with added diffuse functions, and with no counterpoise correction. CCSD(T) is on restricted Hartree–Fock orbitals, with a frozen core and frozen natural orbitals, in x2c-TZVPPall, and MP2 adds the step to x2c-QZVPPall with diffuse functions, without extrapolating. Whatever the cluster leaves out, such as most of a molecule's binding by dispersion, stays the hybrid's. As a test of the cut, the change from r²SCAN+rVV10 to ωB97M-V in the barrier differs by 0.05 eV between cluster and slab, or 5% of that value.", "zero_point_terms": "They are harmonic, from the vibrations of 13 atoms at and around the reacting bonds, with all the others held.", "warnings": "The optimiser's points go through the program's interface for dynamics, which can warn of a trajectory's energy whenever the search jumps to an unrelated structure. A real change of electronic state at a given structure shows against its single point, and is then listed as a doubt."}, "known_errors": ["Where 17 saddles from the same search were set against experiments, mostly for small molecules on silicon and metals, r²SCAN+rVV10's energy from the gas was off by 0.38 eV on average (70% of their mean size), and too low in 16. Against seven measured activation energies of eliminations from silanes, halodisilanes and germanes in the gas, r²SCAN+rVV10 with zero-point terms was off by 0.18 eV on average (8%), and missed our mark on the changes between like reactions (0.28 eV off, or about 100% of their mean size). On those molecules ωB97M-V (7%) and CCSD(T) (5%) met our marks. The highest step of one atom's removal didn't predict the measured activation energies of eight whole etches of Si and SiO₂, and missed our mark. Three of those, all by halogens or their atoms, had a stage for which no path to a stable product was found, and the other five were off by 0.8 eV on average (about 80%).", "In a random 44 steps with a whole barrier, a harder search from another seed moved that by a mean 0.04 eV (3%), and lowered no highest saddle by over 0.05 eV, but in two it found only a barrier 0.3 or 0.5 eV (5 or 48%) higher. Of eight with a partial or stray path, it lowered one by 1.05 eV (75% of those barriers' mean). Of 11 with no barrier, it gave a saddle in one. ", "Energies are electronic ones, extrapolated to no smearing, with no zero-point, thermal or entropy terms and no spin–orbit coupling. They hold for this slab and coverage, and the slab's size wasn't varied for this case."], "reacting_bonds": {"mechanism_searched": "The reacting Si atom gains F, and the Si atom from which it parts gains H. The proton goes by way of H₂O, which takes it and gives up one of its own.", "site_and_mechanism": "by a relay", "bonds_to_form": ["Si72–F76", "O78–H77", "Si46–H79"], "bonds_to_break": ["F76–H77", "O78–H79", "Si72–Si46"]}, "outcome": "Two saddles were found on the path.", "values": [{"quantity": "barrier", "definition": "The energy of saddle 2 less that of the adsorbed complex. It's the path's largest rise from a minimum to a later saddle. The path itself starts 0.14 eV above the latter, and no barrier between those two was calculated.", "eV": {"r²SCAN+rVV10": 1.0, "CCSD(T) on a cluster": 1.31, "HSE06-D3(BJ)": 1.08, "rev-vdW-DF2": 1.06, "RPBE": 1.22, "ωB97M-V": 1.17}, "agreement": "The slab's 4 methods with dispersion span 0.17 eV, or 17% of r²SCAN+rVV10's value.", "zero_point_term_to_add_eV": {"r²SCAN+rVV10": 0.01}}, {"quantity": "saddle's energy from the gas", "definition": "The energy of saddle 2 less that of the reactants apart. It's negative where the saddle lies below the gas's level.", "eV": {"r²SCAN+rVV10": 0.15, "CCSD(T) on a cluster": 0.53, "HSE06-D3(BJ)": 0.31, "rev-vdW-DF2": 0.3, "RPBE": 0.98, "ωB97M-V": 0.38}, "agreement": "The slab's 4 methods with dispersion agree on the sign, and span 0.23 eV, or 153% of r²SCAN+rVV10's value. RPBE, without dispersion, has the same sign as r²SCAN+rVV10.", "zero_point_term_to_add_eV": {"r²SCAN+rVV10": 0.18}}, {"quantity": "reverse barrier", "definition": "The energy of saddle 2 less that of the path's end. It's the largest such rise on the way back from the path's end.", "eV": {"r²SCAN+rVV10": 1.93, "CCSD(T) on a cluster": 2.34, "HSE06-D3(BJ)": 1.87, "rev-vdW-DF2": 1.91, "RPBE": 2.28, "ωB97M-V": 2.18}, "agreement": "The slab's 4 methods with dispersion span 0.31 eV, or 16% of r²SCAN+rVV10's value.", "zero_point_term_to_add_eV": {"r²SCAN+rVV10": 0.09}}, {"quantity": "adsorption energy", "definition": "The energy of the adsorbed complex less that of the reactants apart. It's negative where the gas binds, before it reacts. Only places near the reacting sites were searched.", "eV": {"r²SCAN+rVV10": -0.85, "CCSD(T) on a cluster": -0.77, "HSE06-D3(BJ)": -0.77, "rev-vdW-DF2": -0.76, "RPBE": -0.23, "ωB97M-V": -0.79}, "agreement": "The slab's 4 methods with dispersion agree on the sign, and span 0.09 eV, or 11% of r²SCAN+rVV10's value. RPBE, without dispersion, has the same sign as r²SCAN+rVV10.", "zero_point_term_to_add_eV": {"r²SCAN+rVV10": 0.17}}, {"quantity": "reaction energy", "definition": "The energy of the products apart less that of the reactants apart. It's negative where the step releases energy. The surface after was relaxed from this path's end, and may not be in its lowest form.", "eV": {"r²SCAN+rVV10": -1.45, "CCSD(T) on a cluster": -1.46, "HSE06-D3(BJ)": -1.17, "rev-vdW-DF2": -1.3, "RPBE": -1.46, "ωB97M-V": -1.44}, "agreement": "The slab's 4 methods with dispersion agree on the sign, and span 0.28 eV, or 19% of r²SCAN+rVV10's value. RPBE, without dispersion, has the same sign as r²SCAN+rVV10.", "zero_point_term_to_add_eV": {"r²SCAN+rVV10": 0.02}}, {"quantity": "reaction energy before anything leaves", "definition": "The energy of the path's end less that of the reactants apart.", "eV": {"r²SCAN+rVV10": -1.78, "CCSD(T) on a cluster": -1.8, "HSE06-D3(BJ)": -1.57, "rev-vdW-DF2": -1.61, "RPBE": -1.3, "ωB97M-V": -1.8}, "agreement": "The slab's 4 methods with dispersion agree on the sign, and span 0.23 eV, or 13% of r²SCAN+rVV10's value. RPBE, without dispersion, has the same sign as r²SCAN+rVV10.", "zero_point_term_to_add_eV": {"r²SCAN+rVV10": 0.08}}, {"quantity": "desorption energy of what leaves", "definition": "The energy of the products apart less that of the path's end. It includes the surface's relaxation afterwards, and no barrier to it was searched for.", "eV": {"r²SCAN+rVV10": 0.34, "CCSD(T) on a cluster": 0.34, "HSE06-D3(BJ)": 0.4, "rev-vdW-DF2": 0.31, "RPBE": -0.16, "ωB97M-V": 0.36}, "agreement": "The slab's 4 methods with dispersion agree on the sign, and span 0.09 eV, or 26% of r²SCAN+rVV10's value. RPBE, without dispersion, has the opposite sign to r²SCAN+rVV10.", "zero_point_term_to_add_eV": {"r²SCAN+rVV10": -0.06}}], "rate_constants": {"about": "log₁₀ of rates in s⁻¹ over one saddle at one site, by harmonic transition-state theory. Each takes its method's energies, and r²SCAN+rVV10's quantum vibrations of the atoms that the zero-point terms cover, with those under 50 cm⁻¹ raised to that. The spread is that of the methods with dispersion. It isn't the whole error, since tunnelling, other paths, anharmonic motion and the other atoms' entropy are left out. None is given where a barrier is too low for the theory, or from a molecule that the method binds by under 3kT. They haven't been checked against measurements, and aren't rates of growth or etching.", "tables": [{"of": "From the adsorbed complex over saddle 2. The molecule can desorb instead, so this doesn't rank gases by how readily they react.", "rates": [{"celsius": 25, "log10_per_second": {"r²SCAN+rVV10": -5.8, "CCSD(T) on a cluster": -11.0, "HSE06-D3(BJ)": -7.1, "rev-vdW-DF2": -6.8, "RPBE": null, "ωB97M-V": -8.7}, "spread_in_decades": 5.2}, {"celsius": 250, "log10_per_second": {"r²SCAN+rVV10": 1.3, "CCSD(T) on a cluster": -1.7, "HSE06-D3(BJ)": 0.5, "rev-vdW-DF2": 0.7, "RPBE": null, "ωB97M-V": -0.4}, "spread_in_decades": 3.0}, {"celsius": 600, "log10_per_second": {"r²SCAN+rVV10": 5.0, "CCSD(T) on a cluster": 3.2, "HSE06-D3(BJ)": 4.5, "rev-vdW-DF2": 4.6, "RPBE": null, "ωB97M-V": 4.0}, "spread_in_decades": 1.8}]}, {"of": "Backwards from the path's end over saddle 2. The molecule can desorb instead, so this doesn't rank gases by how readily they react.", "rates": [{"celsius": 25, "log10_per_second": {"r²SCAN+rVV10": -23.7, "CCSD(T) on a cluster": -30.6, "HSE06-D3(BJ)": -22.8, "rev-vdW-DF2": -23.4, "RPBE": null, "ωB97M-V": -27.9}, "spread_in_decades": 7.8}, {"celsius": 250, "log10_per_second": {"r²SCAN+rVV10": -9.5, "CCSD(T) on a cluster": -13.4, "HSE06-D3(BJ)": -8.9, "rev-vdW-DF2": -9.3, "RPBE": null, "ωB97M-V": -11.9}, "spread_in_decades": 4.5}, {"celsius": 600, "log10_per_second": {"r²SCAN+rVV10": -2.0, "CCSD(T) on a cluster": -4.3, "HSE06-D3(BJ)": -1.7, "rev-vdW-DF2": -1.9, "RPBE": null, "ωB97M-V": -3.4}, "spread_in_decades": 2.6}]}]}, "notes": ["A separate search over sites and conformers found no product of this equation alone that lies more than 0.05 eV below this path's.", "HSE06-D3(BJ)'s values are less sure, since the program warned of saddle 2 (dispersion reference change)."], "states": {"about": "All of these are r²SCAN+rVV10's, unless a key names another method. An atom's number is its place in the cell, and a bonded neighbour is any atom within about 1.3 times the sum of the covalent radii, which at a saddle can be a mere contact. Energies count from the surface before the step, with any arriving gas far away. An imaginary wavenumber is from DFT's curvature along a direction that the optimiser's model gave, so its size is a lower limit. Stiff vibrations are the harmonic ones above 1300 cm⁻¹, of the atoms around the reacting bonds alone. Bader's charges are left out where their basins were doubtful, and on a slab with covalent bonds between like atoms, where their signs can mislead. Löwdin's are on another scale, and are too positive by the electrons that their orbitals miss, as their mean shows. A slab's gap and edges are those of the whole thin slab at its k-points, surface states and underside included, so they aren't the material's own. Those points omit Γ, so they can overstate even the slab's gap, and serve only to compare states. Where a molecule has no bound empty level, its LUMO is a state of its box. The dipole is the whole cell's, and is positive where its positive end is on top.", "in_order": [{"state": "the surface before the step", "is": "a minimum", "lengths_Å": {"Si72–Si46": 2.33}, "stiff_vibrations_per_cm": [2229], "bonded_neighbours_Å": {"Si46": "Si72 2.33, Si37 2.35, Si45 2.35, Si43 2.35", "Si72": "H73 1.48, F75 1.59, F74 1.59, Si46 2.33"}, "loewdin_charges_e": {"Si46": -0.06, "Si72": 1.37, "mean of all atoms": 0.04}, "gap_eV": {"r²SCAN+rVV10": 1.42, "HSE06-D3(BJ)": 1.85}, "band_edges_from_the_vacuum_eV": {"r²SCAN+rVV10": {"highest_filled": -5.29, "lowest_empty": -3.87}, "HSE06-D3(BJ)": {"highest_filled": -5.54, "lowest_empty": -3.7}}, "dipole_e_Å": -0.16}, {"state": "the first arriving gas", "is": "a molecule of HF", "lengths_Å": {"F76–H77": 0.92}, "stiff_vibrations_per_cm": [4095], "bonded_neighbours_Å": {"F76": "H77 0.92", "H77": "F76 0.92"}, "loewdin_charges_e": {"F76": -0.46, "H77": 0.53, "mean of all atoms": 0.04}, "homo_lumo_gap_eV": {"r²SCAN+rVV10": 9.73, "HSE06-D3(BJ)": 10.74}}, {"state": "the second arriving gas", "is": "a molecule of H₂O", "lengths_Å": {"O78–H79": 0.96}, "stiff_vibrations_per_cm": [1643, 3811, 3912], "bonded_neighbours_Å": {"O78": "H79 0.96, H80 0.96", "H79": "O78 0.96"}, "loewdin_charges_e": {"O78": -0.73, "H79": 0.43, "mean of all atoms": 0.04}, "homo_lumo_gap_eV": {"r²SCAN+rVV10": 7.22, "HSE06-D3(BJ)": 7.97}}, {"state": "the adsorbed complex", "is": "a minimum off the path, the lowest that was found with the gas whole, which may lie at another site", "energy_eV": -0.85, "lengths_Å": {"O78–H77": 1.57, "F76–H77": 0.96, "O78–H79": 0.97, "H79–F75": 1.93, "F76–Si54": 3.24}, "stiff_vibrations_per_cm": [1643, 2241, 3222, 3743, 3840], "bonded_neighbours_Å": {"Si54": "H71 1.49, Si45 2.34, Si41 2.35, Si42 2.35", "F75": "Si72 1.61", "F76": "H77 0.96", "H77": "F76 0.96", "O78": "H80 0.96, H79 0.97", "H79": "O78 0.97"}, "loewdin_charges_e": {"Si54": 0.17, "F75": -0.49, "F76": -0.51, "H77": 0.46, "O78": -0.66, "H79": 0.43, "mean of all atoms": 0.04}, "gap_eV": {"r²SCAN+rVV10": 1.42, "HSE06-D3(BJ)": 1.85}, "dipole_e_Å": -0.19}, {"state": "the path's start", "is": "a minimum", "energy_eV": -0.71, "lengths_Å": {"Si72–F76": 2.82, "O78–H77": 1.55, "Si46–H79": 4.79, "F76–H77": 0.97, "O78–H79": 0.97, "Si72–Si46": 2.35}}, {"state": "saddle 1", "is": "a saddle", "energy_eV": 0.05, "lengths_Å": {"Si72–F76": 1.73, "O78–H77": 1.05, "Si46–H79": 3.85, "F76–H77": 1.38, "O78–H79": 0.99, "Si72–Si46": 2.51}, "angles_deg": {"H77–F76–Si72": 107, "Si46–Si72–F76": 87, "F76–H77–O78": 170, "H79–O78–H77": 108, "O78–H79–Si46": 97, "Si72–Si46–H79": 59}, "imaginary_wavenumber_per_cm": 95, "stiff_vibrations_per_cm": [1622, 1703, 2109, 2362, 3178, 3309], "bonded_neighbours_Å": {"Si46": "Si37 2.35, Si45 2.35, Si43 2.36, Si72 2.51", "Si72": "H73 1.49, F74 1.62, F75 1.62, F76 1.73, Si46 2.51", "F76": "Si72 1.73", "H77": "O78 1.05", "O78": "H79 0.99, H80 1.00, H77 1.05", "H79": "O78 0.99"}, "loewdin_charges_e": {"Si46": -0.11, "Si72": 1.5, "F76": -0.47, "H77": 0.43, "O78": -0.48, "H79": 0.44, "mean of all atoms": 0.04}, "gap_eV": {"r²SCAN+rVV10": 1.41, "HSE06-D3(BJ)": 1.84}, "dipole_e_Å": -0.21}, {"state": "intermediate 1", "is": "a minimum", "energy_eV": 0.04, "lengths_Å": {"Si72–F76": 1.68, "O78–H77": 1.03, "Si46–H79": 3.7, "F76–H77": 1.45, "O78–H79": 0.99, "Si72–Si46": 2.55}}, {"state": "saddle 2", "is": "a saddle", "energy_eV": 0.15, "lengths_Å": {"Si72–F76": 1.64, "O78–H77": 1.01, "Si46–H79": 2.7, "F76–H77": 1.54, "O78–H79": 0.99, "Si72–Si46": 2.87}, "angles_deg": {"H77–F76–Si72": 111, "Si46–Si72–F76": 87, "F76–H77–O78": 162, "H79–O78–H77": 102, "O78–H79–Si46": 126, "Si72–Si46–H79": 66}, "imaginary_wavenumber_per_cm": 206, "stiff_vibrations_per_cm": [1639, 1683, 2298, 2694, 3012, 3312], "bonded_neighbours_Å": {"Si46": "Si43 2.36, Si45 2.36, Si37 2.36, Si72 2.87", "Si72": "H73 1.46, F75 1.60, F74 1.60, F76 1.64, Si46 2.87", "F76": "Si72 1.64", "H77": "O78 1.01", "O78": "H79 0.99, H77 1.01, H80 1.02", "H79": "O78 0.99"}, "loewdin_charges_e": {"Si46": -0.27, "Si72": 1.65, "F76": -0.47, "H77": 0.45, "O78": -0.47, "H79": 0.44, "mean of all atoms": 0.04}, "gap_eV": {"r²SCAN+rVV10": 1.41, "HSE06-D3(BJ)": 1.83}, "dipole_e_Å": 0.02}, {"state": "the path's end", "is": "a minimum", "energy_eV": -1.78, "lengths_Å": {"Si72–F76": 1.58, "O78–H77": 0.96, "Si46–H79": 1.49, "F76–H77": 2.1, "O78–H79": 2.83, "Si72–Si46": 4.27}, "stiff_vibrations_per_cm": [1637, 2166, 2366, 3782, 3877], "bonded_neighbours_Å": {"Si46": "H79 1.49, Si37 2.34, Si45 2.35, Si43 2.35", "Si72": "H73 1.46, F74 1.57, F75 1.57, F76 1.58", "F76": "Si72 1.58", "H77": "O78 0.96", "O78": "H80 0.96, H77 0.96", "H79": "Si46 1.49"}, "loewdin_charges_e": {"Si46": 0.17, "Si72": 1.85, "F76": -0.48, "H77": 0.42, "O78": -0.73, "H79": -0.07, "mean of all atoms": 0.04}, "gap_eV": {"r²SCAN+rVV10": 1.42, "HSE06-D3(BJ)": 1.85}, "dipole_e_Å": -0.06}, {"state": "the surface after the step", "is": "a minimum", "lengths_Å": {"Si46–H79": 1.5}, "stiff_vibrations_per_cm": [2146], "bonded_neighbours_Å": {"Si46": "H79 1.50, Si37 2.35, Si45 2.35, Si43 2.35", "H79": "Si46 1.50"}, "loewdin_charges_e": {"Si46": 0.15, "H79": -0.05, "mean of all atoms": 0.04}, "gap_eV": {"r²SCAN+rVV10": 1.42, "HSE06-D3(BJ)": 1.85}, "band_edges_from_the_vacuum_eV": {"r²SCAN+rVV10": {"highest_filled": -5.04, "lowest_empty": -3.62}, "HSE06-D3(BJ)": {"highest_filled": -5.27, "lowest_empty": -3.43}}, "dipole_e_Å": 0.0}, {"state": "the first leaving gas", "is": "a molecule of H₂O", "lengths_Å": {"O78–H77": 0.96}, "stiff_vibrations_per_cm": [1642, 3810, 3913], "bonded_neighbours_Å": {"H77": "O78 0.96", "O78": "H77 0.96, H80 0.96"}, "loewdin_charges_e": {"H77": 0.43, "O78": -0.73, "mean of all atoms": 0.04}, "homo_lumo_gap_eV": {"r²SCAN+rVV10": 7.22, "HSE06-D3(BJ)": 7.97}}, {"state": "the second leaving gas", "is": "a molecule of SiHF₃", "lengths_Å": {"Si72–F76": 1.57}, "stiff_vibrations_per_cm": [2356], "bonded_neighbours_Å": {"Si72": "H73 1.46, F75 1.57, F74 1.57, F76 1.57", "F76": "Si72 1.57"}, "loewdin_charges_e": {"Si72": 1.88, "F76": -0.48, "mean of all atoms": 0.06}, "homo_lumo_gap_eV": {"r²SCAN+rVV10": 9.86, "HSE06-D3(BJ)": 10.46}}]}, "structures": {"about": "Positions in Å of the reacting groups and the atoms that hold them, with the vacuum along +z. The minima and saddles are r²SCAN+rVV10's. The slab is periodic in its plane, so two bonded atoms may be printed a cell apart.", "the path's start": "Si37 5.77 5.55 13.81; Si43 1.93 5.55 13.74; Si45 3.85 2.22 13.81; Si46 3.84 4.45 14.57; Si72 3.42 4.73 16.86; H73 2.15 5.45 17.08; F74 4.52 5.57 17.63; F75 3.20 3.35 17.66; F76 5.84 3.29 16.85; H77 5.65 2.61 17.52; O78 5.15 1.61 18.59; H79 4.22 1.86 18.59; H80 5.18 0.70 18.28", "saddle 1": "Si37 5.73 5.53 13.79; Si43 1.96 5.53 13.80; Si45 3.85 2.28 13.79; Si46 3.85 4.45 14.71; Si72 3.58 4.76 17.18; H73 3.30 6.19 16.88; F74 3.71 5.07 18.77; F75 2.33 3.73 17.24; F76 4.91 3.66 17.36; H77 4.37 2.39 17.51; O78 4.01 1.41 17.44; H79 3.12 1.45 17.00; H80 4.64 0.99 16.80", "saddle 2": "Si37 5.70 5.52 13.81; Si43 1.98 5.51 13.81; Si45 3.83 2.30 13.76; Si46 3.84 4.44 14.78; Si72 3.74 5.48 17.45; H73 3.86 6.63 16.56; F74 3.69 6.24 18.85; F75 2.44 4.56 17.61; F76 5.04 4.54 17.78; H77 4.72 3.05 17.57; O78 4.25 2.20 17.29; H79 3.54 2.54 16.68; H80 4.89 1.68 16.69", "the path's end": "Si37 5.77 5.55 13.76; Si43 1.92 5.55 13.79; Si45 3.84 2.22 13.79; Si46 3.85 4.44 14.53; Si72 3.12 6.05 18.42; H73 3.99 6.79 17.51; F74 2.65 6.96 19.61; F75 1.85 5.49 17.69; F76 3.90 4.82 19.04; H77 3.95 2.85 18.31; O78 3.70 2.16 17.69; H79 3.89 4.45 16.03; H80 4.52 1.72 17.47"}, "run_times": ["relaxations with the learned potential PET-MAD and D3(BJ) (75 atoms): 53 s on 8 vCPUs (AMD EPYC).", "r²SCAN+rVV10 relaxation, with the learned potential PET-MAD choosing the steps, 17 runs (72 to 80 atoms): 27 to 247 s each on 16 vCPUs (AMD EPYC, AMD EPYC 9755, Intel Xeon).", "r²SCAN+rVV10 single point, with a search for lower electronic states, 22 runs (72 to 80 atoms): 47 to 171 s each on 16 vCPUs (AMD EPYC, AMD EPYC 9755, Intel Xeon).", "search for the step's paths with the learned potential PET-MAD and D3(BJ), 2 runs (80 atoms): 1,805 to 3,870 s each on 16 vCPUs (AMD EPYC).", "starts for a second search with the learned potential PET-MAD and D3(BJ), 2 runs (80 atoms): 179 to 189 s each on 8 vCPUs (AMD EPYC).", "searches for saddles and their ends with a learned potential, and not DFT, 2 runs (80 atoms): 63 to 157 s each on one shared H100.", "single points on a second search's paths with the learned potential PET-MAD and D3(BJ), 2 runs (80 atoms): 72 to 81 s each on 4 vCPUs (Intel Xeon).", "r²SCAN+rVV10 relaxation of a molecule in the DFT code, with the learned potential PET-MAD choosing the steps, 7 runs (2 to 5 atoms): 11 to 64 s each on 8 vCPUs (AMD EPYC, AMD EPYC 9755, Intel Xeon).", "r²SCAN+rVV10 single point of a molecule in the DFT code, with a search for lower electronic states, 7 runs (2 to 5 atoms): 12 to 88 s each on 8 vCPUs (AMD EPYC, AMD EPYC 9755, Intel Xeon).", "r²SCAN+rVV10 search for saddles and their ends in the DFT code, with the learned potential PET-MAD choosing the steps, 2 runs (80 atoms): 4,332 to 6,810 s each on 16 vCPUs (AMD EPYC, Intel Xeon).", "search for the lowest product with the learned potential PET-MAD and D3(BJ), 2 runs (77 to 80 atoms): 86 to 156 s each on 16 vCPUs (AMD EPYC).", "first guesses at the step's saddles with the learned potential PET-MAD and D3(BJ) (77 atoms): 315 s on 16 vCPUs (AMD EPYC).", "relaxations with a learned potential, and not DFT (72 atoms): 21 s on one shared H100.", "checks of the proposed structures with the learned potential PET-MAD and D3(BJ) (77 atoms): 24 s on 8 vCPUs (Intel Xeon).", "rev-vdW-DF2 single point of a molecule in the DFT code, with a search for lower electronic states, 5 runs (2 to 5 atoms): 9 to 72 s each on 8 vCPUs (AMD EPYC, Intel Xeon).", "RPBE single point of a molecule in the DFT code, with a search for lower electronic states, 5 runs (2 to 5 atoms): 6 to 44 s each on 8 vCPUs (AMD EPYC, Intel Xeon).", "HSE06-D3(BJ) single point of a molecule in the DFT code, with a search for lower electronic states, 5 runs (2 to 5 atoms): 12 to 27 s each on 8 vCPUs (AMD EPYC, Intel Xeon).", "ωB97M-V single point of a molecule in the DFT code, with a search for lower electronic states, 5 runs (2 to 5 atoms): 30 to 200 s each on 8 vCPUs (AMD EPYC, Intel Xeon).", "rev-vdW-DF2 single point, with a search for lower electronic states, 3 runs (72 to 80 atoms): 41 to 56 s each on 16 vCPUs (AMD EPYC, Intel Xeon 6975P-C).", "RPBE single point, with a search for lower electronic states, 3 runs (72 to 80 atoms): 48 to 53 s each on 16 vCPUs (AMD EPYC, Intel Xeon).", "HSE06-D3(BJ) single point, with a search for lower electronic states (75 atoms): 13 s on one H200.", "ωB97M-V single point, with a search for lower electronic states, 3 runs (72 to 80 atoms): 1,222 to 2,441 s each on 16 vCPUs (AMD EPYC, AMD EPYC 9755).", "HSE06-D3(BJ) single point, with a search for lower electronic states, 2 runs (72 to 80 atoms): 346 to 478 s each on 16 vCPUs (AMD EPYC, Intel Xeon Platinum 8375C).", "r²SCAN+rVV10 force constants by finite differences in the DFT code, 8 runs (72 to 80 atoms): 294 to 1,500 s each on 16 vCPUs (AMD EPYC, AMD EPYC 9755, Intel Xeon, Intel Xeon 6975P-C, Intel Xeon Platinum 8488C).", "r²SCAN+rVV10 force constants by finite differences in the DFT code, 5 runs (2 to 5 atoms): 25 to 150 s each on 8 vCPUs (AMD EPYC, Intel Xeon).", "rev-vdW-DF2 single points on 5 structures in the DFT code, with a search for lower electronic states (80 atoms): 480 s on 16 vCPUs (AMD EPYC 9755).", "RPBE single points on 5 structures in the DFT code, with a search for lower electronic states (80 atoms): 354 s on 16 vCPUs (AMD EPYC 9755).", "HSE06-D3(BJ) single points on 5 structures in the DFT code, with a search for lower electronic states (80 atoms): 3,731 s on 16 vCPUs (Intel Xeon 6975P-C).", "ωB97M-V single points on 5 structures in the DFT code, with a search for lower electronic states (80 atoms): 8,400 s on 16 vCPUs (AMD EPYC).", "single points of a molecule or a capped cluster in HSE06-D3(BJ), ωB97M-V, r²SCAN+rVV10, in a triple-zeta basis, in the DFT code, 10 runs (2 to 22 atoms): 3 to 51 s each on 8 vCPUs (AMD EPYC, Intel Xeon).", "CCSD(T) of a molecule or a capped cluster in a triple-zeta basis, with MP2 in a quadruple-zeta one, in the DFT code, 5 runs (17 to 22 atoms): 142 to 556 s each on 16 vCPUs (AMD EPYC, Intel Xeon).", "CCSD(T) of a molecule or a capped cluster in a triple-zeta basis, with MP2 in a quadruple-zeta one, in the DFT code, 5 runs (2 to 14 atoms): 4 to 146 s each on 8 vCPUs (AMD EPYC, Intel Xeon)."]}